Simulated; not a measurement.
{"formula": "Sr6Co(CN2)2N3", "space_group": "P2_12_12", "property": "magnetic ground state among collinear orders", "method": {"name": "r²SCAN", "program": "dft", "known_error": "On insulators without a U in our tests, it told rightly whether a magnet has a net moment or is an antiferromagnet in 124 of 135, missed measured ordered moments by 0.4 μB on average, and gave an order to 9 of 22 that really have none. Its competing phases and elements may have used one too. Put on one zero, their energies agreed within 0.13 meV per atom in nine of ten, but about one magnetic run in fifty ended in another state."}, "notes": ["The moments are spins alone, and a site's is that within a sphere whose radius is about 0.4 of its atom's shortest bond.", "A label such as N3 counts that element's sites, in the structure's order."], "caution": "Some of these results are doubtful; see the notes after them.", "values": {"magnetic_order": "antiferromagnetic", "kind_of_order_is_decided_in_this_method": true, "net_moment_μB_per_formula_unit": 0.0, "site_moments_μB": {"Co": [1.59, -1.59], "N3": [0.13, -0.13]}, "list_of_orders": [{"order": "the ground state's order (spins opposed in all of the Co–Co pairs at 3.86 Å and none at 8.82 Å)", "energy_meV_per_magnetic_atom": -8.3}, {"order": "spins opposed in all of the Co–Co pairs at 3.86 Å and all at 8.82 Å", "energy_meV_per_magnetic_atom": -8.2}, {"order": "spins opposed in all of the Co–Co pairs at 3.86 Å and half at 8.82 Å", "energy_meV_per_magnetic_atom": -8.1}, {"order": "spins opposed in none of the Co–Co pairs at 3.86 Å and half at 8.82 Å", "energy_meV_per_magnetic_atom": -0.1}, {"order": "parallel spins", "energy_meV_per_magnetic_atom": 0}]}, "structure": {"cell": {"a": 9.853, "b": 14.619, "c": 3.856}, "sites": [["Sr", "4c", 0.0723, 0.3897, 0.4384], ["Sr", "4c", 0.0936, 0.8377, 0.9936], ["Sr", "4c", 0.2453, 0.559, 0.9385], ["Co", "2a", 0, 0, 0.5223], ["C", "4c", 0.2294, 0.2213, 0.6864], ["N", "2b", 0, 0.5, 0.9333], ["N", "4c", 0.136, 0.2498, 0.8688], ["N", "4c", 0.1659, 0.947, 0.5259], ["N", "4c", 0.1687, 0.694, 0.4675]], "relaxed_in": "r²SCAN", "starting_structure": "a calculated one from the Materials Project"}, "ground_state": {"method": "r²SCAN", "program": "dft", "energy_above_hull_meV_per_atom": 0}, "notes_on_the_results": {"notes": ["By their coarse meshes of k-points, the list's energies can be several meV off.", "Spins are opposed in all of the Co–Co pairs at 3.86 Å. The spins form alternating (001) layers, 3.9 Å apart.", "This is the lowest state found from seven collinear starts. The list's distances and energies, per Co, are from rougher runs with fewer k-points, on the structure relaxed from parallel spins. With the full k-points, and relaxed only where that promised a gain, this state lies 8.1 meV per Co below parallel spins. Relaxing this order promised next to no gain, so its structure is the one to which the parallel start relaxed. The list leaves out further states, from 0.0 up.", "Without a U, the gap in r²SCAN of a compound with moments on an open d shell can be several times too narrow."]}}